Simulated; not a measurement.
{"formula": "CrAmO6", "space_group": "C2", "property": "band gap", "method": {"name": "HSE06, without phonons or spin–orbit coupling", "program": "our DFT code", "known_error": "We have no test on such magnets, and in our tests on four magnetic dioxides of actinides HSE06 missed the measured gap by 0.3 eV on average."}, "notes": ["With americium this gap may depend on the code: in our one test, of its diiodide, VASP's was 0.4 eV narrower than our DFT code's.", "HSE06's band edges were sought on its k-mesh, at points where the ground state's bands lie at or near their edges, and where its own levels pointed to a narrower gap. So a place that symmetry doesn't fix is usually taken from those bands, and is only rough.", "Spin–orbit coupling, which is left out, splits a partly filled f shell, and may change this gap markedly.", "Coordinates of k are in the reciprocal axes of the conventional cell.", "The remaining notes are on the crystal's structure and ground state.", "Nearly all the compounds of Am from which the hull is built are copies of like elements' compounds, so a missing competing phase is likelier than usual.", "A partly filled 5f shell has several states in r²SCAN, and a calculation can end in one that is up to 0.1 eV per atom above the lowest, with another gap and another ranking of the magnetic orders. In our tests against measurement, r²SCAN bound trivalent americium too weakly, by about 0.8 eV for each Am atom, and tetravalent by 0.4. So it can make americium divalent where it really isn't.", "r²SCAN puts the filled 5f levels of americium too high and the empty ones too low, so the real gap may be much wider than r²SCAN's, as it was by 1.5 to 2 eV in our tests of three dioxides.", "r²SCAN+rVV10 can choose the wrong magnetic order, or give one to a crystal that really has none."], "caution": "The crystal's structure or ground state is in some doubt; see the notes after the results.", "values": {"band_gap_eV": 2.52, "gap_type": "direct", "valence_top_at": "near k = (0.45, 0, −0.53)", "conduction_bottom_at": "near k = (0.45, 0, −0.53)", "least_direct_gap_eV": 2.52, "band_gap_with_spin_orbit_eV": null}, "structure": {"cell": {"a": 4.357, "b": 11.697, "c": 4.28, "beta": 94.61}, "sites": [["Cr", "2a", 0, 0, 0], ["Am", "2a", 0, 0.7391, 0], ["O", "4c", 0.2007, 0.9093, 0.2247], ["O", "4c", 0.2291, 0.0806, 0.8044], ["O", "4c", 0.261, 0.7407, 0.7164]], "relaxed_in": "r²SCAN+rVV10", "starting_structure": "a guess, made by putting other elements into another crystal's structure, with its cell estimated from like compounds, by learned potentials and a fit to DFT's volumes"}, "ground_state": {"method": "r²SCAN+rVV10", "program": "our DFT code", "energy_above_hull_meV_per_atom": 93, "band_gap_eV": 1.3, "band_gap_with_spin_orbit_eV": 1.25, "magnetic_order": "ferromagnetic"}, "notes_on_the_results": {"notes": ["Both edges belong to the majority spin.", "The conduction bands are as low at the zone-boundary point k = (0.5, 0.5, −0.5), to within 0.01 eV.", "HSE06 with spin–orbit coupling isn't set up here for magnets. The change that the coupling makes in r²SCAN+rVV10 would leave a gap of 2.47 eV, but what it does to this partly filled shell there needn't hold in HSE06.", "The remaining notes are on the crystal's structure and ground state.", "The ground state's moments on americium are the spins alone, without the orbital moments that spin–orbit coupling brings. The real moments on americium, and their order, may be quite different, or they may vanish."]}, "run_times": {"this_property": ["Our DFT code, HSE06 single point with band energies (8 atoms, 75 k-points, bands at 7 k-points, spin-polarised): 2.2 min on 16 vCPUs (AMD EPYC).", "Our DFT code, PBEsol+U single point, 2 runs (8 atoms, 24 k-points, spin-polarised): 7 to 10 s each on 4 vCPUs (Intel Xeon).", "Our DFT code, PBEsol+U search for the lowest filling of the orbitals (8 atoms, 24 k-points, spin-polarised, light settings): 21 s on 4 vCPUs (Intel Xeon).", "Our DFT code, HSE06 single point (8 atoms, 75 k-points, spin-polarised): 65 s on 16 vCPUs (AMD EPYC).", "Together these used 56 vCPU-minutes."]}}